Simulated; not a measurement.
{"formula": "ZrS2I2", "space_group": "C2/m", "property": "core-level shift in X-ray photoemission", "of": {"line": "I 3d", "reference": "PbI₂, in space group 164"}, "method": {"name": "r²SCAN without spin–orbit coupling, with a core electron taken out of one atom in a supercell of 50 atoms, and the valence electrons relaxed (ΔSCF). Our own script subtracts the reference crystal's result", "program": "VASP 6.6.1, with our DFT code and pydefect 0.10.1 for a charged supercell's images", "known_error": "Our only tests on halogens were five lines of Cl, Br and I in semiconductors without moments, whose shifts lay from 0.3 eV below rough measured ones to 1.7 above them."}, "notes": ["The hole leaves the supercell charged. The screening part includes a correction of +0.33 eV for its periodic images, with the electrons' permittivity of 4.3 to 6.2 that our DFT code gives in r²SCAN.", "Counted from the valence band's top, as the known error's measurements of such crystals are too, a shift tells as much of that top as of the atom's charge. Counted from the Fermi level, as most spectra are, the line would lie higher by up to that top's real distance from the conduction band. The top is r²SCAN's, whose error differs between kinds of state, so a small shift between two crystals with unlike tops may be the functional's.", "The reference is counted from its valence band's top, so the shift is higher than it would be from its Fermi level, by up to its gap. The reference's hole is corrected for its periodic images, and that is subtracted with it.", "A positive shift is a higher binding energy than the reference's. The initial-state part is from the level's depth in the ground state, and the screening part is positive where the hole is screened less well than in the reference. Satellites, vibrations and surfaces are left out.", "The level's depth is from the crystal's own cell, and the screening part from two runs of the supercell with the same settings, with the hole and without. There the hole's atom is a species of its own, and the others may have softer PAW files.", "The reference was calculated at its measured structure.", "The remaining notes are on the crystal's structure and ground state.", "The gap in r²SCAN+rVV10 is typically 20 to 30% too narrow, by our tests.", "With spin–orbit coupling a gap in r²SCAN+rVV10 is usually too narrow, so it needn't be nearer the real one than the gap without."], "structure": {"cell": {"a": 7.287, "b": 12.346, "c": 7.468, "beta": 110.29}, "sites": [["Zr", "4g", 0, 0.1364, 0], ["S", "4i", 0.1215, 0, 0.2853], ["S", "4i", 0.2883, 0, 0.1116], ["I", "8j", 0.2401, 0.1991, 0.7542]], "relaxed_in": "r²SCAN+rVV10", "starting_structure": "a guess, made by putting other elements into a structure that a learned potential had relaxed, and scaling its cell"}, "values": {"binding_energy_from_the_valence_band_top_eV": 617.86, "binding_energy_shift_eV": 0.16, "initial_state_part_eV": -0.01, "screening_part_eV": 0.18, "counted_from": "the valence band's top", "reference_counted_from": "the valence band's top"}, "ground_state": {"method": "r²SCAN+rVV10", "program": "our DFT code", "energy_above_hull_meV_per_atom": 12, "magnetic_order": "none"}, "notes_on_the_results": {"notes": ["The binding energy is that of I 3d5/2, on a scale that puts PbI₂ at 617.7 eV, which we worked out from the spectra of Gouadria et al., 2024. That value is good only to about half an eV."]}, "run_times": {"this_property": ["Our DFT code, r²SCAN DFPT permittivity and Born charges with their ground state (10 atoms, 63 k-points, further k-points of its own for the field's response): 29 s on 16 vCPUs (Intel Xeon).", "Our DFT code, r²SCAN DFPT permittivity and Born charges with their ground state (3 atoms, 240 k-points, further k-points of its own for the field's response): 26 s on 4 vCPUs (AMD EPYC).", "pydefect, image-charge correction, 2 runs: 2 s each on 4 vCPUs (AMD EPYC).", "Its runs, timed or not, include those on its reference."]}}